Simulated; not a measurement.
{"material": "amorphous W₆₇N₂₈P₅", "nominal_atomic_percent": {"N": 28.0, "P": 5.0, "W": 67.0}, "how_its_cells_were_made": "The learned potential PET-MAD-S 1.6 cooled 6 melts of about 100 atoms (starting temperature 4000 to 4400 K) at 88 to 97 K/ps, with its pressure corrected to DFT's, to 45% of their starting temperature, and then to 300 K in a few ps. VASP, in r²SCAN at one k-point, without spin, then relaxed each glass's atoms and volume at 0 K. Springs keep nitrogen atoms from pairing while a cell is hot, so a real melt might lose that nitrogen as gas. So fast a quench leaves more disorder than a real glass has, and the composition may really crystallise or unmix.", "cell": "Number 3 of 5. One cell's values scatter about the glass's.", "atoms_in_the_cell": {"N": 29, "P": 5, "W": 69}, "structure": {"method": "A learned potential's quench, relaxed in r²SCAN by VASP.", "cubic_cell_side_angstrom": 11.184, "positions_angstrom": {"N": [[1.04, 9.87, 3.53], [6.66, 4.14, 6.0], [1.45, 2.44, 7.83], [5.64, 8.17, 9.3], [0.76, 5.24, 7.16], [6.84, 8.01, 6.98], [8.19, 2.37, 11.1], [3.78, 9.29, 6.35], [9.14, 0.27, 6.79], [7.67, 6.17, 4.05], [2.48, 7.12, 7.45], [3.19, 2.22, 5.44], [2.06, 11.14, 7.05], [6.48, 4.52, 8.91], [1.92, 5.63, 4.85], [5.04, 6.01, 7.26], [6.58, 6.87, 0.32], [0.44, 6.87, 9.53], [8.73, 3.82, 4.18], [9.45, 9.02, 10.12], [11.14, 5.27, 2.98], [8.49, 6.66, 8.67], [0.35, 3.17, 4.95], [9.66, 6.06, 6.09], [7.23, 10.51, 9.24], [2.34, 3.44, 2.96], [1.75, 4.83, 10.75], [7.09, 4.37, 1.62], [4.98, 5.35, 4.39]], "P": [[10.81, 9.11, 7.22], [6.31, 0.26, 4.96], [4.98, 0.57, 8.04], [3.65, 6.42, 1.54], [2.8, 8.96, 9.92]], "W": [[4.37, 4.53, 8.52], [4.95, 0.12, 1.04], [6.33, 2.75, 7.83], [4.48, 1.93, 10.13], [9.39, 10.53, 8.7], [1.68, 6.99, 0.0], [8.88, 2.08, 7.66], [10.4, 6.64, 1.47], [3.55, 8.85, 1.27], [1.91, 3.99, 6.04], [6.71, 4.17, 3.79], [3.03, 2.17, 1.41], [8.55, 4.24, 6.19], [2.19, 11.14, 10.88], [4.44, 7.17, 10.51], [6.27, 8.59, 1.3], [2.05, 9.1, 7.5], [1.68, 6.64, 3.08], [0.39, 1.9, 1.03], [4.72, 3.63, 5.61], [4.85, 1.71, 3.65], [6.38, 6.38, 5.72], [7.01, 1.29, 10.01], [5.78, 2.81, 1.44], [0.41, 8.99, 9.67], [0.81, 10.57, 5.54], [10.36, 6.25, 8.03], [7.87, 10.07, 11.13], [10.99, 3.54, 8.01], [7.33, 8.26, 3.88], [10.73, 0.19, 3.09], [10.45, 1.51, 5.53], [3.75, 4.45, 0.08], [9.14, 9.06, 2.02], [8.13, 1.83, 4.04], [1.69, 1.87, 3.98], [0.88, 7.09, 5.91], [3.5, 6.3, 5.99], [1.28, 4.46, 1.59], [3.98, 4.44, 2.85], [3.39, 2.21, 7.58], [1.87, 2.83, 9.87], [6.48, 6.68, 8.48], [2.02, 5.54, 8.79], [8.72, 7.96, 6.35], [8.92, 1.29, 1.43], [9.67, 6.17, 4.07], [3.56, 0.12, 5.55], [6.29, 5.01, 10.87], [7.15, 11.09, 7.31], [10.9, 5.04, 10.45], [0.84, 0.55, 8.6], [0.78, 9.0, 1.58], [5.17, 10.05, 9.88], [10.41, 3.15, 3.19], [4.65, 7.22, 3.55], [10.58, 10.74, 0.08], [8.89, 10.38, 5.0], [5.68, 9.23, 5.92], [10.66, 8.55, 4.05], [2.53, 11.0, 2.64], [8.88, 4.15, 0.53], [7.2, 11.01, 2.6], [10.03, 2.1, 10.05], [2.76, 8.81, 4.6], [8.48, 4.6, 9.13], [7.62, 6.27, 2.01], [4.96, 9.97, 3.41], [8.54, 7.21, 10.75]]}}, "density": {"method": "The volume that VASP's r²SCAN gave after the learned potential's quench.", "known_error": "Against 31 measured amorphous metals it was 3% high on average, and its root-mean-square error in a change was 9%.", "g_per_cm3": 15.7}, "resistivity": {"method": "Calculated by the Kubo–Greenwood formula, in r²SCAN without spin, by our plane-wave PAW DFT code, at 500 eV on a shifted 3×3×3 mesh. The formula's delta function is broadened to a half-width of 0.1 eV at 1/e of its height. The conductivity is averaged over the axes. The structure is VASP's relaxed one, with no thermal motion, so the temperature enters only by the Fermi function. Spin–orbit coupling, localisation beyond the cell, and a real sample's impurities, voids and surfaces are left out.", "known_error": "It narrowly missed our bar on 93 measured amorphous metals with under 40% of Mn, Fe and Co. It was about 10% low on average, and the root-mean-square error of the logarithm was 26% (32% among films), against 53% for one constant. By a split made afterwards, the 71 that are based on transition metals give 21% against 28%, with 83% of clearly different pairs in the right order, where our bar is 85%. All ten that measure over 300 µΩ cm came out at 0.4 to 0.7 of that. Only one of the 93 held nitrogen, and none was a boride or phosphide of an early transition metal.", "at_300_k_microohm_cm": 193.0, "at_other_broadenings_microohm_cm": {"0.05 eV": 219.0, "0.2 eV": 198.0, "0.4 eV": 184.0}, "notes_on_the_results": {"cautions": ["Among the checked alloys that were calculated at 100 to 200 µΩ cm, one constant did as well as this method (22%), so a small difference from another such alloy may not be real."]}}, "density_of_states": {"method": "Our sums over the same levels, in r²SCAN without spin, by our plane-wave PAW DFT code, each broadened by exp(−x²/s²) with s = 0.15 eV, and counting both spins.", "known_error": "It wasn't checked against measurements. A measured Sommerfeld coefficient is larger than the bare one, by the electrons' coupling to vibrations and spins.", "at_the_fermi_level_per_ev_and_atom": 0.44}, "run_times": ["r²SCAN ground state and Kubo–Greenwood sums in our DFT code (103 atoms): 187 s on 16 vCPUs (AMD EPYC)."]}